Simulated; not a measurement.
{"formula": "Na2Mg(SO4)2·4H2O", "space_group": "P2_1/c", "property": "band gap under pressure", "method": {"name": "r²SCAN, from cells of slightly less and more volume with the shape and atoms relaxed, at 0 K", "program": "dft", "known_error": "In our tests of r²SCAN on nine mostly stiff crystals without moments, the gap's dE/d ln V was on average 1.0 eV from the measured one and its dE/dP 7 meV per GPa, though a soft crystal's error per GPa can be many times that."}, "notes": ["The remaining notes are on the crystal's structure and ground state.", "The gap in r²SCAN is typically 20 to 30% too narrow, by our tests."], "structure": {"cell": {"a": 5.451, "b": 8.244, "c": 11.077, "beta": 100.17}, "sites": [["Na", "4e", 0.1218, 0.0741, 0.364], ["Mg", "2a", 0, 0, 0], ["H", "4e", 0.2211, 0.6368, 0.3412], ["H", "4e", 0.2322, 0.0527, 0.8175], ["H", "4e", 0.2368, 0.723, 0.0127], ["H", "4e", 0.3294, 0.6997, 0.6381], ["S", "4e", 0.3777, 0.2101, 0.6364], ["O", "4e", 0.1236, 0.5358, 0.3364], ["O", "4e", 0.1789, 0.7116, 0.5758], ["O", "4e", 0.2165, 0.0779, 0.5805], ["O", "4e", 0.3116, 0.1357, 0.0706], ["O", "4e", 0.3566, 0.2284, 0.7684], ["O", "4e", 0.356, 0.6734, 0.8687]], "relaxed_in": "r²SCAN", "starting_structure": "a measured one from the Crystallography Open Database"}, "values": {"gap_slope_with_pressure_meV_per_GPa": 127, "gap_slope_with_log_volume_eV": -4.74, "least_direct_gap_slope_with_log_volume_eV": -4.7, "hydrostatic_bulk_modulus_GPa": 37.4}, "measured": ["The measured bulk modulus is 36 GPa, by x-ray diffraction under pressure, on a single crystal (assessed by Pardo et al., American Mineralogist, 2023).", "A bulk modulus that is fitted to volumes under pressure depends on how fast the fit lets it rise with pressure, and can be off by several per cent. At room temperature it also tends to lie below its value at 0 K."], "ground_state": {"method": "r²SCAN", "program": "dft", "energy_above_hull_meV_per_atom": 0, "band_gap_eV": 6.07, "magnetic_order": "none"}, "notes_on_the_results": {"notes": ["With 2% less and more volume (steps of 0.02 in ln V), and the shape and atoms relaxed, the pressure changes by +0.80 and −0.70 GPa, which is a bulk modulus of 37.4 GPa. Each 1% of volume changes a by 0.32%, b by 0.41% and c by 0.27%, and the angles too.", "The r²SCAN gap changes by +96 meV when squeezed and by −94 meV when stretched, so dE/d ln V is −4.74 eV and dE/dP is 126.6 meV per GPa.", "The least direct gap changes by +95 meV when squeezed and by −93 meV when stretched, so its dE/d ln V is −4.70 eV and its dE/dP is 125.6 meV per GPa."]}, "run_times": {"this_property": ["r²SCAN relaxation in a fixed cell, 7 runs (50 atoms, 84 k-points): from 33 s (4 steps) to 57 s (6 steps) on 16 vCPUs (AMD EPYC), summing to 5.2 min.", "r²SCAN single point with band energies, 3 runs (50 atoms, 24 k-points, bands at 29 k-points): 12 to 14 s each on 16 vCPUs (AMD EPYC), summing to 40 s.", "Together these used 93 vCPU-minutes."]}}